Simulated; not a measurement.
{"formula": "CaZnO2", "space_group": "Pna2_1", "property": "spontaneous polarisation and its reversal", "method": {"name": "r²SCAN, by the Berry phase along a path from a relaxed non-polar structure, at 0 K", "program": "The DFT code, with our own scripts for that structure, the path, the branch and the barrier", "known_error": "In our tests on 22 ferroelectric phases, the polarisation at 0 K was typically 28% from the one measured at finite temperature and usually too high, by half or more in all five with barriers under 5 meV per atom. At worst it was 6.6 times the measured one in SrBi₂Ta₂O₉ and 3.5 times in Sn₂P₂S₆, or 1.9 and 2.3 times other published values, which we took up only after seeing those misses. No measurement tests the barrier or the field."}, "notes": ["The polarisation is the change from the reference, a non-polar structure halfway to the reversed crystal, on the one branch that the Berry phase follows over 7 points of a path from there to the crystal, which are interpolated and not relaxed. It is the charge that this route carries, and one that moves other atoms, or turns whole molecules, can give another size or the opposite sign.", "The reference was relaxed with its symmetry held, and is given with its own axes, origin and order of sites.", "The shifts of the crystal's sites run from the reference to the crystal, and are measured from the mean of the O atoms.", "The reference is the top of the path. Another route could be easier.", "The ideal field comes from the path's steepest slope of the energy against the polarisation, with the whole crystal turning over at once. Real crystals switch at far lower fields, by moving the walls between domains, if they don't break down first.", "Of six far references that were found, DFT was given only the one that a learned potential, PET-OMat, chose after relaxing each itself. No value here is the potential's.", "The remaining notes are on the crystal's structure and ground state.", "The gap in r²SCAN is typically 20 to 30% too narrow, by our tests."], "caution": "Some of these results are doubtful; see the notes after them.", "values": {"spontaneous_polarisation_μC_per_cm2": 51.4, "switching_barrier_upper_bound_meV_per_atom": 20.3, "polar_well_depth_upper_bound_meV_per_atom": -6.9, "ideal_switching_field_upper_bound_MV_per_cm": 7.1, "its_components_along_the_axes_μC_per_cm2": {"c": 51.4}, "quanta_between_branches_μC_per_cm2": {"c": 36.5}, "shifts_along_the_polarisation_Å": {"Ca": 0.38, "Zn": 0.48, "O1": -0.13, "O2": 0.13}, "reference_band_gap_eV": 2.44, "reference_energy_above_the_crystal_meV_per_atom": 20.3, "reference_structure": {"space_group": "Pnma", "cell": {"a": 6.126, "b": 4.7, "c": 7.573}, "sites": [["Ca", "4c", 0.094, 0.25, 0.1241], ["Zn", "4c", 0.0659, 0.25, 0.628], ["O", "4c", 0.4007, 0.25, 0.6429], ["O", "4c", 0.4515, 0.25, 0.109]]}}, "structure": {"cell": {"a": 6.136, "b": 7.158, "c": 5.151}, "sites": [["Ca", "4a", 0.1047, 0.1218, 0], ["Zn", "4a", 0.0729, 0.6293, 0.019], ["O", "4a", 0.047, 0.6073, 0.4016], ["O", "4a", 0.1031, 0.1405, 0.4508]], "relaxed_in": "r²SCAN", "starting_structure": "a calculated one from the Alexandria database"}, "ground_state": {"method": "r²SCAN", "program": "dft", "energy_above_hull_meV_per_atom": 91, "magnetic_order": "none"}, "notes_on_the_results": {"notes": ["The path has a gap at every point that was calculated.", "The search went on to far references, which take a large shear, or a shift of over 1.2 Å for some atom or 0.56 Å as a root mean square. Their paths' values are printed only for comparison, since a real crystal may well not switch by so long a route.", "A far one, in space group I4_1/amd, lies 6.9 meV per atom below the crystal, which is lower than any near one, and so sets the depth of the polar well. Its unrelaxed path's barrier is 23.8 meV per atom from the crystal's side and 30.7 from that lower structure's, and it carries 51.4 μC/cm².", "A far reference lies below the crystal, so the crystal is at best metastable.", "The remaining notes are on the crystal's structure and ground state.", "Another structure of this formula, one built by analogy with a form of SrZnO₂, in space group Pnma, lies 57 meV per atom below the crystal."]}, "run_times": {"this_property": ["r²SCAN relaxation, 4 runs (16 atoms): from 8 s (54 k-points, 2 steps) to 19 s (48 k-points, 9 steps) on 4 vCPUs (AMD EPYC), summing to 53 s.", "r²SCAN single point, 3 runs: from 6 s (8 atoms, 432 k-points) to 12 s (16 atoms, 180 k-points) on 4 vCPUs (AMD EPYC), summing to 29 s.", "r²SCAN single point with band energies (16 atoms, 54 k-points, bands at 73 k-points): 10 s on 16 vCPUs (AMD EPYC).", "r²SCAN single point with band energies, 4 runs: from 6 s (8 atoms, 5×5×5 k-mesh, bands at 33 k-points) to 9 s (16 atoms, 54 k-points, bands at 19 k-points) on 4 vCPUs (AMD EPYC), summing to 28 s.", "r²SCAN single point with Berry-phase polarisation, 18 runs (16 atoms): from 31 s (144 k-points) to 80 s (210 k-points) on 4 vCPUs (AMD EPYC), summing to 19 min.", "The learned potential PET-OMat, screening of polarisation-switching paths (16 atoms, 6 paths): 23 s on 4 vCPUs (AMD EPYC).", "Together these used 86 vCPU-minutes."]}}